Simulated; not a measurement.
{"formula": "BiCrO3", "space_group": "Pnma", "property": "altermagnetism and spin splitting", "method": {"name": "r²SCAN+U (U = 1 eV on Cr)", "program": "dft", "known_error": "Its classing of a given order agreed with a second analysis for all 137 antiferromagnets in our tests, and r²SCAN overstated the largest splitting by 40% in the one metal that we set against photoemission (Yang et al., arXiv:2405.12575)."}, "notes": ["In the calculated order, spins are opposed in all of the Cr–Cr pairs at 3.88 Å and in none at 5.41 Å. The real crystal's pattern can be another.", "A mean splitting is over a k-mesh with points where symmetry allows no splitting, which in our tests made it typically 5% too low, and can hide most of a small one.", "The search can miss an order that alternates from cell to cell, which would be no altermagnet. In our tests on 166 altermagnets that such a search had put below all other sorts of order, a missed one cut that lead by over 25% in a quarter of them, and lay below the altermagnet in two.", "The remaining notes are on the crystal's structure and ground state.", "The measured crystal that matches it was made under high pressure, and may be only metastable at normal pressure.", "In our tests on oxides, the gap in r²SCAN with a U missed measured ones by 0.5 eV on average, and was about as often too wide as too narrow.", "With spin–orbit coupling a gap in r²SCAN+U is usually too narrow, so it needn't be nearer the real one than the gap without.", "r²SCAN+U can choose the wrong magnetic order, or give one to a crystal that really has none."], "values": {"is_altermagnet": true, "largest_spin_moment_within_a_sphere_μB": 2.41, "wave_type": "d", "mean_splitting_in_the_top_1_eV_of_filled_states_eV": 0.038, "mean_splitting_in_the_bottom_1_eV_of_empty_states_eV": 0.023, "largest_splitting_in_those_filled_states_eV": 0.228, "is_clearly_below_other_sorts_of_order": true, "best_other_order_less_best_altermagnet_meV_per_magnetic_atom": 3.5}, "measured": ["Measured on CrBiO3 (C2/c): ordered moment 2.55 μB (for Cr, by neutron diffraction).", "Measured on BiCrO3 (monoclinic distorted perovskite, C2/c): ordered moment 2.55 μB (powder, for Cr, neutron diffraction)."], "structure": {"cell": {"a": 5.574, "b": 7.741, "c": 5.405}, "sites": [["Bi", "4c", 0.0479, 0.25, 0.4921], ["Cr", "4a", 0, 0, 0], ["O", "4c", 0.4762, 0.25, 0.5879], ["O", "8d", 0.2034, 0.5426, 0.7002]], "relaxed_in": "r²SCAN+U (U = 1 eV on Cr)", "starting_structure": "a measured one from the Crystallography Open Database"}, "ground_state": {"method": "r²SCAN+U", "program": "dft", "energy_above_hull_meV_per_atom": 19, "magnetic_order": "antiferromagnetic"}, "notes_on_the_results": {"notes": ["It is an altermagnet, of d-wave type. No translation or inversion takes one spin's atoms to the other's, but a twofold screw rotation does. So the two spins' bands are split, with a sign that changes across two surfaces through Γ. Of the orders that were searched, the best that isn't an altermagnet lies 3.5 meV per Cr higher. That compares the best order of each sort on the structure and k-points of the search's rougher runs, and so leaves out what each gains by relaxing.", "The splittings leave out spin–orbit coupling, and are between each band and the same band of the other spin at its k-point. The largest splitting found in the top 1 eV of the filled states is 0.23 eV, between −0.96 and −0.73 eV from the valence top, at a point near k = (0.4, 0.25, 0.33). Bands are paired in order of energy, which understates a splitting where they cross. Here k is in the reciprocal axes of the conventional cell."]}}